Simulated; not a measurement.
{"formula": "ScInS2", "space_group": "R-3m", "property": "band gap under pressure", "method": {"name": "r²SCAN, from cells of slightly less and more volume with the shape and atoms relaxed, at 0 K", "program": "dft", "known_error": "In our tests of r²SCAN on nine mostly stiff crystals without moments, the gap's dE/d ln V was on average 1.0 eV from the measured one and its dE/dP 7 meV per GPa, though a soft crystal's error per GPa can be many times that."}, "caution": "The crystal's structure or ground state is in some doubt; see the notes after the results.", "structure": {"cell": {"a": 3.753, "c": 22.289}, "sites": [["Sc", "3a", 0, 0, 0], ["In", "3b", 0, 0, 0.5], ["S", "6c", 0, 0, 0.2691]], "relaxed_in": "r²SCAN", "starting_structure": "a calculated one from the Alexandria database"}, "values": {"gap_slope_with_pressure_meV_per_GPa": -35.8, "gap_slope_with_log_volume_eV": 1.87, "least_direct_gap_slope_with_log_volume_eV": 2.98, "hydrostatic_bulk_modulus_GPa": 52.4}, "ground_state": {"method": "r²SCAN", "program": "dft", "energy_above_hull_meV_per_atom": 49, "band_gap_eV": 0.62, "magnetic_order": "none"}, "notes_on_the_results": {"notes": ["With 2% less and more volume (steps of 0.02 in ln V), and the shape and atoms relaxed, the pressure changes by +1.09 and −1.01 GPa, which is a bulk modulus of 52.4 GPa. Each 1% of volume changes a by 0.34% and c by 0.31%.", "The r²SCAN gap changes by −40 meV when squeezed and by +35 meV when stretched, so dE/d ln V is 1.87 eV and dE/dP is −35.8 meV per GPa.", "The least direct gap changes by −62 meV when squeezed and by +58 meV when stretched, so its dE/d ln V is 2.98 eV and its dE/dP is −57.0 meV per GPa.", "The remaining notes are on the crystal's structure and ground state.", "Another structure of this formula, one built by analogy with a form of TlScS₂, in space group P6_3/mmc, lies 7 meV per atom below the crystal.", "At its size, the gap in r²SCAN is typically 20 to 40% too narrow, by our tests, and can be under half the real one."]}, "run_times": {"this_property": ["r²SCAN relaxation in a fixed cell, 5 runs (4 atoms, 400 k-points): from 8 s (1 step) to 13 s (3 steps) on 4 vCPUs (AMD EPYC), summing to 49 s.", "r²SCAN single point with band energies, 3 runs (4 atoms): from 7 s (338 k-points, bands at 35 k-points) to 7 s (256 k-points, bands at 46 k-points) on 4 vCPUs (AMD EPYC), summing to 21 s.", "Together these used 4.7 vCPU-minutes."]}}